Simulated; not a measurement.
{"step": "MoO2(NH3)Br* → MoO2Br* + NH3*", "face": "β-Mo₂N(001)", "about": "Part of a network of reactions for the thermal atomic layer deposition of Mo2N on itself. The slab was cut from the crystal at rev-vdW-DF2's lattice (a = 4.244, c = 7.987 Å), and is 10.3 Å thick, with its lowest 67% of atoms held and Mo and N outermost. In rev-vdW-DF2 it had the lowest surface energy of 12 endings with the film's own formula, of 8 low-index faces that aren't polar, each in its smallest cell. In rev-vdW-DF2's tests of this slab with Cl, CO and an adatom, a finer k-mesh than the energies' moved an energy of adsorption by up to 0.03 eV (1.3%), a wider cell (where the site was the same) by 0.01 eV (0.4%), and more held layers by 0.01 eV (0.6%), where the percentages are of those energies' mean size. In rev-vdW-DF2 3.5% of the bulk crystal's phonon modes are imaginary, down to 125i cm⁻¹, so it may distort, though this slab didn't. By that functional's static energies this ending would take up more N wherever the film is stable, so a lone fragment here binds to a face that would probably be partly covered. Vibrations are taken on a rigid slab, so by the reduced mass the stretch of a bond to one of its N, other than H's, can be a quarter or more too low. The film is taken to be this form of the crystal, though it may grow in another, or be amorphous.", "method": "Plane-wave PAW DFT in our DFT code. rev-vdW-DF2 made the structures and vibrations, from starts that learned potentials proposed, and r²SCAN+rVV10, optB88-vdW and RPBE are single points on those structures. optB88-vdW is close kin to rev-vdW-DF2, so their agreement shows little, and RPBE has no dispersion, so it binds large fragments too weakly. A star marks what is adsorbed. Each fragment is alone in its cell on a clean face, where a film that grows is crowded and rough. Energies are electronic, with no zero-point energy unless they say so. The slab is Mo72N36, with its lowest 72 atoms held, in a cell of 1.08 nm² by 25 Å, with a dipole correction. Its k-mesh is 2×2 shifted for structures and 3×3 shifted for energies, which are extrapolated from a Gaussian smearing of 0.2 eV. Each energy had a search for lower electronic states. rev-vdW-DF2's also tested for a magnet, and the other methods have spin only where it found one. Wavenumbers are with the slab held still, so by the reduced mass the stretch of a bond to one of its atoms is too low, by up to about half where that atom is much the lighter. Reactants and products are each at their lowest found, and apart, from runs that aren't among those timed here. Atoms count as bonded within 1.22 times the sum of their covalent radii plus 0.1 Å, and hollows of different stacking aren't told apart.", "search": "The learned potential PET-MAD began 18 scans and 40 guesses with the bonds half made, and refined the lowest, which it also tried at 24 other places. Another learned potential climbed from 32 copies of the lowest tops. DFT tried 3 of the lowest paths, and a lower one may exist. Moves between sites and conformers are taken to be faster than the step. One calculator jumped between all these structures, which is the likely cause of any warning on its trajectory's energy.", "known_errors": ["Against 15 barriers of small molecules on Ru, Rh, Ir and NiAl, derived from measurements (three are those of functionals that match molecular beams, one of them RPBE), the mean absolute error was 0.41 eV (46% of the mean size) in rev-vdW-DF2, 0.50 (55%) in r²SCAN+rVV10, 0.35 (39%) in optB88-vdW and 0.16 (18%) in RPBE. On average rev-vdW-DF2 put the 7 from the gas 0.56 eV (77%) too low, the 5 splittings on the surface 0.29 eV (31%) too low and the 3 recombinations 0.28 eV (22%) too high. In rev-vdW-DF2, 29 differences between them of over 0.2 eV (0.87 on average) were 58% off, and 86% had the right sign. So rev-vdW-DF2 missed our pass mark (0.2 eV and 25%, with differences under 50% off and 85% right in sign). RPBE met it. Trends between faces are barely tested. No measured case had a halogen, a precursor or a large ligand, or was on Mo or a silicide.", "In all 26 whole reactions that were checked against tabulated enthalpies (of metal halides, carbonyls and RuO₄), all four methods put the way from the gaseous precursor to the film too far uphill, by a mean 1.6 to 1.9 eV a molecule (47% to 57% of the mean size). Their spread doesn't show this error, and how it's shared among the steps is unknown.", "A random 162 steps were searched again on PET-MAD alone, about three times as hard and from another seed. In rev-vdW-DF2 its top was over 0.1 eV lower (about 14% of a typical barrier) in 24, and that much higher in 11. Only 10 of the lower ones were converged saddles that lead to the products, and those were at most 0.5 eV lower.", "As a test of the program alone, VASP made r²SCAN+rVV10 single points on the same structures for 1099 steps of smaller fragments without spin. Its barriers differed from our DFT code's by a mean 0.004 eV (0.6% of their mean size), and by at most 0.03."], "outcome": "The top is a saddle that was converged on DFT's forces, with a negative curvature along its mode. DFT relaxations from its two sides gave the structures before and after it. Those could stop at 0.05 eV/Å, so either may be a shelf and no true minimum. The Mo–N distance is already 2.92 Å in the minimum before this saddle, which is past what counts as a bond. DFT also followed that first stretch, and its top lies 0.54 eV lower in rev-vdW-DF2.", "top_above_the_reactants_eV": {"rev-vdW-DF2": 0.69, "r²SCAN+rVV10": 0.7, "optB88-vdW": 0.67, "RPBE": 0.67, "range": "0.03 eV, 4% of their mean size (0.03 eV without RPBE)"}, "reaction_energy_eV": {"rev-vdW-DF2": -0.08, "r²SCAN+rVV10": -0.05, "optB88-vdW": -0.07, "RPBE": -0.04, "range": "0.04 eV, of values near zero (0.03 eV without RPBE)", "signs": "agree"}, "rates": {"about": "By transition-state theory, at kT/h over the highest in free energy of the top and the two sides, with no tunnelling, diffusion or count of equivalent paths. Where two fragments meet, a constant is per site, and is to be multiplied by both coverages. The adsorbate's atoms vibrate harmonically on a rigid slab, with imaginary modes and those under 50 cm⁻¹ raised to that, which understates the entropy of what is loosely bound.", "°C": [200, 300, 400], "forward": {"rev-vdW-DF2_zero_point_change_to_the_top_eV": -0.02, "rev-vdW-DF2_prefactor_over_the_top_at_300_°C_per_s": "4.1e+12", "log10_rate_constant_per_s": {"rev-vdW-DF2": [5.5, 6.7, 7.6], "r²SCAN+rVV10": [5.3, 6.6, 7.5], "optB88-vdW": [5.7, 6.9, 7.8], "RPBE": [5.7, 6.9, 7.8], "range": [0.4, 0.3, 0.3], "range_without_RPBE": [0.4, 0.3, 0.3]}}, "backward": {"rev-vdW-DF2_zero_point_change_to_the_top_eV": -0.02, "rev-vdW-DF2_prefactor_over_the_top_at_300_°C_per_s": "1.7e+12", "log10_rate_constant_per_s": {"rev-vdW-DF2": [4.2, 5.6, 6.6], "r²SCAN+rVV10": [4.4, 5.8, 6.8], "optB88-vdW": [4.5, 5.9, 6.8], "RPBE": [4.9, 6.2, 7.1], "range": [0.7, 0.6, 0.5], "range_without_RPBE": [0.3, 0.3, 0.2]}}}, "in_rev-vdW-DF2": {"apart": {"MoO2(NH3)Br*": "Mo to 4 Mo; Br to 1 Mo; O to 1 Mo (×2)", "MoO2Br*": "Mo to 4 Mo; Br to 1 Mo; O to 1 Mo (×2)", "NH3*": "N to 1 Mo"}, "along_the_path": {"before": {"eV_against_the_top_on_the_structures_mesh": -0.59, "parting_Mo1–N3_Å": 2.92, "bonded": "Mo to 4 Mo; Br to 1 Mo; N to 1 Mo; O to 1 Mo (×2)"}, "top": {"eV_against_the_top_on_the_structures_mesh": 0.0, "parting_Mo1–N3_Å": 3.26, "bonded": "Mo to 3 Mo; Br to 1 Mo; N to 1 Mo; O to 1 Mo"}, "after": {"eV_against_the_top_on_the_structures_mesh": -0.15, "parting_Mo1–N3_Å": 3.46, "bonded": "Mo to 3 Mo; Br to 1 Mo; N to 1 Mo; O to 1 Mo"}}, "at_the_top": {"bonds_to_the_slab_Å": {"Mo1–Mo(s)": [2.53, 2.92, 3.01], "Br2–Mo(s)": [2.67], "N3–Mo(s)": [2.27], "O7–Mo(s)": [2.04]}, "own_bonds_Å": {"Mo1–Br2": 2.56, "N3–H4": 1.02, "N3–H5": 1.03, "N3–H6": 1.03, "Mo1–O7": 1.86, "Mo1–O8": 1.73}, "bader_charge_e": -0.89, "bader_charges_e": {"Mo1": 1.44, "Br2": -0.52, "N3": -1.09, "H4": 0.37, "H5": 0.41, "H6": 0.38, "O7": -1.03, "O8": -0.84}, "work_function_eV": {"clean": 4.15, "with_it": 4.18}, "d_band_centre_of_the_bonded_atoms_when_clean_eV": -0.3, "largest_move_of_a_slab_atom_Å": 0.15, "wavenumbers_cm-1": "168i 57 67 92 129 156 166 168 192 224 252 285 332 409 561 632 659 872 1166 1577 1591 3258 3362 3394", "structure_Å": "Mo1 0.00 0.00 1.85; Br2 -1.08 2.23 2.47; N3 2.34 2.26 1.94; H4 3.15 2.87 2.12; H5 2.55 1.32 2.33; H6 1.53 2.65 2.44; O7 1.75 -0.64 1.87; O8 -1.15 -1.16 2.40; Mo(s) -0.96 -0.89 -0.32; Mo(s) 1.95 -0.87 -0.15; Mo(s) -0.95 2.00 -0.19; Mo(s) 2.05 2.09 -0.30"}}, "doubts": ["Some of these results are doubtful; see the notes after them."], "notes_on_the_results": {"doubts": ["NH3* had the program's warning on its electronic state: density in vacuum."]}, "run_times": ["a search for a fragment's poses with the learned potential PET-MAD (116 atoms): 1,673 s on 16 vCPUs (Intel Xeon).", "a search for a step's saddles with the learned potential PET-MAD (116 atoms): 2,914 s on 16 vCPUs (Intel Xeon).", "rev-vdW-DF2 search for a saddle and its ends in our DFT code, with the learned potential PET-MAD choosing the steps, 4 runs (116 atoms): 737 to 8,565 s each on 16 vCPUs (AMD EPYC, Intel Xeon).", "rev-vdW-DF2 relaxation of a slab in our DFT code (108 atoms): 56 s on 16 vCPUs (AMD EPYC).", "rev-vdW-DF2 single point on a slab in our DFT code, with a search for lower electronic states, 3 runs (108 to 116 atoms): 35 to 688 s each on 16 vCPUs (AMD EPYC, Intel Xeon).", "r²SCAN+rVV10 single point on a slab in our DFT code, with a search for lower electronic states, 2 runs (108 to 116 atoms): 184 to 332 s each on 16 vCPUs (AMD EPYC, Intel Xeon).", "optB88-vdW single point on a slab in our DFT code, with a search for lower electronic states, 2 runs (108 to 116 atoms): 131 to 247 s each on 16 vCPUs (Intel Xeon).", "RPBE single point on a slab in our DFT code, with a search for lower electronic states, 2 runs (108 to 116 atoms): 140 to 180 s each on 16 vCPUs (Intel Xeon).", "searches for saddles and their ends with a learned potential, and not DFT (116 atoms): 18 s on one shared H100.", "rev-vdW-DF2 force constants of an adsorbate by finite differences in our DFT code, 2 runs (116 atoms): 533 to 614 s each on 16 vCPUs (AMD EPYC)."]}